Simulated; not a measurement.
{"series": "Core levels after a step on α-cristobalite SiO₂(101) with 4.9 single silanols per nm²: first NiCp₂ binds at O–H and loses Cp as CpH; and in this step HY replaces the grafted group's Cp with Y, releasing CpH", "what_changes": "the molecule HY", "about": "These values are gathered from the members' own records, and the series may have further members that aren't given here. A pair of members is compared in the methods that have both. The methods disagree on it if two put it in opposite orders, each by more than any stated margin, and it's otherwise too close to tell if one is within that margin. Signs are counted likewise. A percentage is null where the mean size is within the margin. Agreement between methods doesn't show that they're right.", "quantities": [{"quantity": "Ni 2p3/2 binding energy from the clean face's vacuum level, in eV", "methods_and_checks": ["Plane-wave PAW DFT in VASP 6.6.1, as the difference of total energies with and without a core hole, corrected on a surface for the hole's periodic images. Each functional takes the same structure, which r²SCAN+rVV10 in our DFT code relaxed, mostly from a learned potential's proposal. Each element's binding energies are tied to one measured line, so the functionals' agreement on their size shows little, and it's their changes between members that test them. The runs have a frozen core, and on our test molecules r²SCAN's 2p shifts of Al, Si, P and S were on average 6 to 7% larger than all-electron PySCF's, by up to 0.6 eV, and some metals' were off by as large a share or more. A small shift whose initial- and final-state parts nearly cancel can be off by a larger one. A member with unlike atoms of an element gives the sort that its note names. Unless the quantity names an element, that atom can be of another element from one member to the next, as the one that binds comes first. Outside metals each face has its own zero, its vacuum level, so a change of binding energy between faces includes that of their potentials, and spectra wouldn't show it as it stands. Members can differ in their site and coverage, and their own records have the known errors."], "members": [{"member": "HCOOH", "note": "2p3/2 of Ni in CHNiO2, bonded to 2 O and C, and to 2 O of the surface; its own record has a doubt; its sort is unchecked against measurements. Its energy was slow to settle, probably as electrons drifted into a level that the hole pulls down, so every functional's value may include some or all of that transfer.", "HSE06": 862.97}, {"member": "H₂S", "note": "2p3/2 of Ni in HNiS, bonded to S, and to 2 O of the surface; its own record has a doubt; its sort is unchecked against measurements. Its energy was slow to settle, probably as electrons drifted into a level that the hole pulls down, so every functional's value may include some or all of that transfer.", "HSE06": 862.22, "PBEsol": 860.38}]}, {"quantity": "shift from the substrate's own line, of a surface atom that the species has changed, in eV", "methods_and_checks": ["Plane-wave PAW DFT in VASP 6.6.1, as the difference of total energies with and without a core hole, corrected on a surface for the hole's periodic images. Each functional takes the same structure, which r²SCAN+rVV10 in our DFT code relaxed, mostly from a learned potential's proposal. Each element's binding energies are tied to one measured line, so the functionals' agreement on their size shows little, and it's their changes between members that test them. The runs have a frozen core, and on our test molecules r²SCAN's 2p shifts of Al, Si, P and S were on average 6 to 7% larger than all-electron PySCF's, by up to 0.6 eV, and some metals' were off by as large a share or more. A small shift whose initial- and final-state parts nearly cancel can be off by a larger one. A member with unlike atoms of an element gives the sort that its note names. Unless the quantity names an element, that atom can be of another element from one member to the next, as the one that binds comes first. Outside metals each face has its own zero, its vacuum level, so a change of binding energy between faces includes that of their potentials, and spectra wouldn't show it as it stands. Members can differ in their site and coverage, and their own records have the known errors."], "members": [{"member": "HCOOH", "note": "1s of surface O bonded to Si, and to Ni of the species; its sort is unchecked against measurements", "r²SCAN": -1.62, "HSE06": -1.62, "PBEsol": -1.51}, {"member": "H₂S", "note": "1s of surface O bonded to Si, and to Ni of the species; its sort is unchecked against measurements", "r²SCAN": -1.23, "HSE06": -1.21, "PBEsol": -1.14}], "agreement": {"margin": 0.1, "all methods": {"on_each_member's_sign": {"agree": 2, "disagree": 0}, "on_each_pair's_order": {"agree": 1, "disagree": 0}}, "HSE06 against r²SCAN": {"on_each_member's_sign": {"agree": 2, "disagree": 0}, "on_each_pair's_order": {"agree": 1, "disagree": 0}, "mean_difference": 0.01, "mean_absolute_difference_as_percent_of_the_mean_size": 0.7, "mean_absolute_difference_in_changes_between_members_as_percent_of_their_mean_size": 5.1}, "PBEsol against r²SCAN": {"on_each_member's_sign": {"agree": 2, "disagree": 0}, "on_each_pair's_order": {"agree": 1, "disagree": 0}, "mean_difference": 0.1, "mean_absolute_difference_as_percent_of_the_mean_size": 7.0, "mean_absolute_difference_in_changes_between_members_as_percent_of_their_mean_size": 5.1}}}]}